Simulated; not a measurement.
{"formula": "Tl2Ba4Cu2HgO10", "space_group": "I4/mmm", "property": "Bader charges", "method": {"name": "r²SCAN+U (U = 3 eV on Cu), with Bader's analysis of the density", "program": "our DFT code", "known_error": "In our tests on over 100 crystals, our DFT code's and VASP's mean charges of an element differed by 0.01 e in the median, and by about 0.3 e at most, in perchlorates, where our DFT code's match a calculation with all the electrons."}, "notes": ["Sites are numbered by element in the order of the structure's list, and are given only where an element's atoms differ by 0.05 e or more.", "A Bader charge is not an oxidation state: in a salt it's usually smaller, and in an alloy it also counts how the atoms share the space.", "Our own script averages the atoms' charges, and gives any maximum of the density on a bond between two like atoms of a non-metal or metalloid to those atoms.", "The values leave out spin–orbit coupling.", "The remaining notes are on the crystal's structure and ground state.", "In our tests on ten oxides and oxychlorides of divalent Cu, the gap in r²SCAN with a U missed measured ones by 0.4 eV on average, and was from 1.0 too narrow to 0.4 too wide.", "r²SCAN+U can choose the wrong magnetic order, or give one to a crystal that really has none.", "Where Cu is beyond divalent, the gap and the moments can be false: r²SCAN with a U gave both to LaCuO₃, whose films are paramagnetic metals (Wang et al., arXiv:2504.07369, 2025)."], "structure": {"cell": {"a": 3.888, "c": 42.727}, "sites": [["Tl", "4e", 0, 0, 0.2237], ["Ba", "4e", 0, 0, 0.3433], ["Ba", "4e", 0, 0, 0.4315], ["Cu", "4e", 0, 0, 0.1126], ["Hg", "2a", 0, 0, 0], ["O", "4e", 0, 0, 0.0462], ["O", "4e", 0, 0, 0.1773], ["O", "4e", 0, 0, 0.2712], ["O", "8g", 0, 0.5, 0.1125]], "relaxed_in": "r²SCAN+U (U = 3 eV on Cu)", "starting_structure": "a calculated one from the Materials Project"}, "values": {"mean_charges_e": {"Tl": 1.4, "Ba": 1.56, "Cu": 1.1, "Hg": 0.67, "O": -1.19}, "charges_of_unlike_sites_e": {"O1": -1.16, "O2": -1.14, "O3": -1.11, "O4": -1.27}, "mean_basin_volumes_Å3": {"Tl": 19.3, "Ba": 23.3, "Cu": 10.0, "Hg": 31.9, "O": 14.0}}, "ground_state": {"method": "r²SCAN+U", "program": "our DFT code", "energy_above_hull_meV_per_atom": 1, "magnetic_order": "antiferromagnetic"}, "run_times": {"this_property": ["Our DFT code, r²SCAN+U single point with Bader charges (38 atoms, 100 k-points, spin-polarised): 2.2 min on 16 vCPUs (AMD EPYC)."]}}